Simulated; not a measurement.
{"formula": "Fe17InO24", "space_group": "Imm2", "property": "refractive index and optical absorption", "method": {"name": "r²SCAN+U by independent particles, moved to HSE06's gap, without excitons, local fields, phonons or spin–orbit coupling", "program": "dft", "known_error": "We have no test on magnets, and in our tests on 54 other crystals with direct gaps over 1.2 eV, it missed the refractive index measured below the gap by 3% on average."}, "notes": ["In a magnet one shift for all transitions is crude, and those within an ion's own shell, which colour many such crystals, are missing.", "Spin–orbit coupling, which is left out, may change the gap and this spectrum.", "HSE06 can hold up moments and open a false gap in a compound that is really a metal, as many with one d electron or a mixed valence are.", "The onsets share the error of HSE06's gap. In our tests on 44 magnetic insulators of 3d metals, HSE06 missed the measured gap, mostly an edge of absorption, by 0.7 eV on average, and was usually too wide.", "The remaining notes are on the crystal's structure and ground state.", "In our tests on oxides, the gap in r²SCAN with a U missed measured ones by 0.5 eV on average, and was about as often too wide as too narrow.", "r²SCAN+U can choose the wrong magnetic order, or give one to a crystal that really has none."], "caution": "Some of these results are doubtful; see the notes after them.", "values": {"refractive_index_at_long_wavelengths": 2.42, "electronic_permittivity": 5.84, "refractive_index_at_589_nm": 2.2, "refractive_index_at_589_nm_by_polarisation": {"along a": 2.18, "along b": 2.31, "along c": 2.09}, "birefringence_at_long_wavelengths": 0.13, "birefringence_at_589_nm": 0.218, "abbe_number": null, "onset_of_direct_absorption_at_1_per_μm_eV": 1.37, "onset_above_band_gap_eV": 0.45, "onset_of_direct_absorption_at_10_per_μm_eV": 1.55, "direct_absorption_at_589_nm_per_μm": 1.9, "efficiency_of_an_ideal_solar_cell_0.5_μm_thick_by_direct_absorption_percent": 20.3}, "structure": {"cell": {"a": 5.96, "b": 18.01, "c": 8.545}, "sites": [["Fe", "2a", 0, 0, 0], ["Fe", "4c", 0.2477, 0, 0.378], ["Fe", "4d", 0, 0.0852, 0.6315], ["Fe", "4d", 0, 0.1657, 0.2606], ["Fe", "4d", 0, 0.2514, 0.6228], ["Fe", "4d", 0, 0.3323, 0.0009], ["Fe", "4d", 0, 0.4162, 0.6378], ["Fe", "8e", 0.2471, 0.1692, 0.8824], ["In", "2b", 0, 0.5, 0.2654], ["O", "4c", 0.2239, 0, 0.623], ["O", "4c", 0.2668, 0, 0.1261], ["O", "4d", 0, 0.0818, 0.39], ["O", "4d", 0, 0.0834, 0.8676], ["O", "4d", 0, 0.2485, 0.3921], ["O", "4d", 0, 0.2467, 0.8713], ["O", "4d", 0, 0.4062, 0.4011], ["O", "4d", 0, 0.4176, 0.8716], ["O", "8e", 0.2366, 0.1671, 0.6294], ["O", "8e", 0.2346, 0.3331, 0.6353]], "relaxed_in": "r²SCAN+U (U = 2.5 eV on Fe)", "starting_structure": "a calculated one from the Materials Project"}, "ground_state": {"method": "r²SCAN+U", "program": "dft", "energy_above_hull_meV_per_atom": 8, "magnetic_order": "ferrimagnetic"}, "notes_on_the_results": {"notes": ["Every transition is moved up by 0.36 eV, which makes the least direct gap 0.96 eV, as in HSE06. The band gap in HSE06 is 0.92 eV, and without phonons nothing is absorbed between the two. The calculated cell is nearly 3 copies of a smaller one, whose bands it folds together, so the least direct gap here may be an indirect gap of that smaller cell.", "The transition across r²SCAN+U's least direct gap, at Γ in this cell's folded zone, is forbidden or nearly so: its Kane energy 2|p|²/m is under 0.01 eV. No transition at that point up to 3.0 eV higher has a mean Kane energy of 1 eV.", "Direct absorption that is under 1 per μm, but can still matter in a thick piece, begins at the least direct gap of 0.96 eV.", "Some polarisation reaches 1 per μm at 1.31 eV, and at 1.40 eV all of them do, a spread of 0.09 eV. By axis, it is first reached at 1.40 eV along a, 1.31 eV along b and 1.36 eV along c.", "Up to 8 eV, the mean ε₂, smoothed by 0.1 eV, has peaks of 3.8 at 1.7 eV and 4.9 at 4.7 eV.", "Light of 589 nm lies above the direct gap, so the index there is the real part of a complex one, which we haven't tested and which can change fast with the wavelength. The mean index rises by 0.5388 from 656 to 486 nm, for an Abbe number of 2.2, which doesn't count, since the crystal absorbs at or near those wavelengths.", "Sunlight (AM1.5G) offers 52.1 mA/cm² above the band gap of 0.92 eV, of which a film 500 nm thick on a mirror, with no reflection at its front, absorbs 35.5. With only the radiative loss of a perfect absorber with that gap, a film's efficiency would be 20.3%.", "The remaining notes are on the crystal's structure and ground state.", "The lowest calculated mixture of competing phases rests on the fitted energy of Fe, with which that metal's compounds are usually off by 0.1 eV for each of its atoms, and seldom by over 0.3. Alloys and other metal-rich compounds of Fe are left out in r²SCAN+U, and one of them might lower the mixture."]}, "run_times": {"this_property": ["HSE06 single point with band energies, 2 runs (42 atoms, 16 k-points, bands at 4 k-points, spin-polarised): 3.5 to 4.1 min each on 32 vCPUs (Intel Xeon).", "PBEsol+U single point, 2 runs (42 atoms, 9 k-points, spin-polarised): 54 to 55 s each on 4 vCPUs (Intel Xeon).", "PBEsol+U search for the lowest filling of the orbitals (42 atoms, 9 k-points, spin-polarised, light settings): 2.4 min on 16 vCPUs (Intel Xeon).", "r²SCAN+U single point with independent-particle optics (42 atoms, 96 k-points, 48-point k-mesh for the optics, 422 bands, k·p interpolation between the k-points, spin-polarised): 5.6 min on 16 vCPUs (Intel Xeon).", "r²SCAN+U single point with independent-particle optics (42 atoms, 96 k-points, 1 k-point for the optics, 137 empty bands, spin-polarised): 10 min on 16 vCPUs (Intel Xeon).", "Together these used 9.0 vCPU-hours."]}}